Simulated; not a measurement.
{"title": "Infrared bands before and after a step. First ligand exchange, on β-Si₃N₄(0001) with 6.0 NH₂ and 6.0 NH per nm²: SiH₂I₂ binds at N–H and loses I as HI", "sort": "first ligand exchange", "process": "Steps of this sort occur in a precursor's half-cycle of atomic layer deposition. These molecules and this surface are one of many combinations that were calculated for comparison, and need not be a working process.", "equation": "N–H* + SiH₂I₂ → N–SiH₂I* + HI", "notation": "A star marks what is bound to the surface.", "surface": "β-Si₃N₄(0001) with 6.0 NH₂ and 6.0 NH per nm²", "molecules": ["SiH₂I₂, diiodosilane", "HI, hydrogen iodide"], "series": [{"series": "on several surfaces: SiH₂I₂ binds at X–H and loses I as HI", "what_changes": "the surface", "here": "β-Si₃N₄(0001) with 6.0 NH₂ and 6.0 NH per nm²"}, {"series": "on β-Si₃N₄(0001) with 6.0 NH₂ and 6.0 NH per nm²: SiH₂L₂ binds at N–H and loses L as HL", "what_changes": "the ligand L", "here": "I"}, {"series": "on β-Si₃N₄(0001) with 6.0 NH₂ and 6.0 NH per nm²: a precursor of Si binds at N–H and loses I as HI", "what_changes": "the rest of the precursor", "here": "SiH₂I₂"}, {"series": "on β-Si₃N₄(0001) with 6.0 NH₂ and 6.0 NH per nm²: SiH₂I₂ binds at N–H and loses L as HL", "what_changes": "which ligand L reacts", "here": "I"}, {"series": "on β-Si₃N₄(0001) with 6.0 NH₂ and 6.0 NH per nm²: SiH₂I₂ loses one I after another, the first as it arrives from the gas", "what_changes": "the number of ligands already lost", "here": 0}], "method": {"structures": "The slab was cut from the bulk crystal, with five atomic planes. Its lowest layers are held at the bulk's places, and their cut bonds are capped with H. Its top was annealed with the learned potential PET-MAD-S 1.6, and r²SCAN+rVV10 then chose among several forms. The cell has r²SCAN+rVV10's own lattice constants. The crystal's own narrow channels run straight through the slab, to its held back. A learned potential (or in a few steps a rule) proposed the step's product, and r²SCAN+rVV10 in our DFT code relaxed it and the surface before the step. Lower forms may exist. The periodic cell is 13.16 by 13.16 Å at 120°, with about 10 Å of vacuum along z. For this record each method relaxed all but the 60 held atoms again, in that same cell, by our quasi-Newton optimiser on VASP's forces, to 0.015 eV/Å unless a doubt says otherwise.", "dft": "Plane-wave PAW DFT in VASP 6.6.1, with a cutoff of 520 eV, the Γ point alone, Gaussian smearing of 0.01 eV, a dipole correction, and no spin unless a note says so. A value is r²SCAN+rVV10's unless it names another method.", "vibrations": "Each method's force constants are from central differences of its forces, at ±0.03 Å, or ±0.015 Å for an H on C, N, O, F or another H. Only the atoms whose positions are listed move: the added and the reacting groups, some other groups whose bond to H the step stretches, shortens or turns, and some of the atoms that hold them. The others are held in place, and atoms that a translation of the slab relates share their constants.", "bands": "A band gathers nearby modes with one assignment, and gives their summed intensity and their mean wavenumber, weighted by the intensities of r²SCAN+rVV10's modes. Another method's modes, and those with every moving H replaced by D, are matched by overlap, and left out where that is poor. Modes under 300 cm⁻¹ aren't given, nor the slab's own, nor most that are dark because like groups move out of phase. A band's coupling is the kinetic energy that the held neighbours would have as free masses, as a share of its own. It's stated from 4%, where the band is less sure, and the band is left out from 8%, or from 30% for a ligand's own motion. Some that are given still lie among the slab's own phonons, and would mix with them.", "assignments": "Our code makes the assignments, by each bond's share of the potential energy and the bends' kinetic energies. Shares are rough for bends, and for bonds in a ring or a bridge, so a name with a share under half is unsure too. “On” lists a group's bonded neighbours, and a dash says nothing of a bond's order. Symmetric and antisymmetric compare a bridge's bonds to like atoms, and otherwise the like bonds of the atom that is named first. A skeletal bend changes the directions of the named atom's bonds to heavy atoms. Its share is scaled down above 1100 cm⁻¹, where such motion is mostly recoil. A group is called hydrogen-bonded if its H points towards a C, N, O or F within 2.2 Å, and weakly so within 2.6 Å. Those limits are 2.3 and 2.9 Å for a heavier chalcogen or halogen, and 1.8 and 2.05 Å for a hydride. A force constant is the Cartesian one between the bond's two atoms, along the bond, and not a valence one.", "intensities": "An intensity is the usual double-harmonic one, per mole of cells, for only the named directions of the field. The normal one is from the slope of the whole cell's dipole, so it includes the slab's screening, and is that for a field in the vacuum. That slope is found from the forces in fields of ±0.1 V/Å in PBEsol, and otherwise from the displacements. The in-plane one sums both directions, from PBEsol's Born charges by perturbation theory, with no dipole correction. These are rough on so few k-points, and what their sum misses zero by is taken off the slab's own heavy atoms. ", "anharmonicity": "“With anharmonicity” is an estimate for stretches of H, which takes each bond as a Morse oscillator whose exponent is from DFT's forces at ±0.06 Å, with one exponent for all of a carbon's H. It's rough for hydrogen-bonded groups."}, "known_errors": ["Against 27 measured bands of groups on oxides and nitrides, mostly as powders or films, r²SCAN+rVV10's wavenumbers (with anharmonicity for stretches of H, and otherwise harmonic) are a median 1.5% off, or 27 cm⁻¹, with 11 too high. 25 are within 6%, and the worst is 9% off. Of 24 differences of 20 cm⁻¹ or more between like bands, 19 have the right sign, and their median error is 60%. 2 more measured bands couldn't be matched with a calculated one. 1 hadn't finished, and couldn't turn the verdict. That missed our marks, which were a median of 2.5%, nine in ten within 6%, four signs in five, and differences to 50%.", "Intensities weren't checked on surfaces. In 21 measured bands of 8 small gases, r²SCAN+rVV10's are a median 18% off, and lie between 0.7 and 1.6 times the measured ones, which are themselves unsure by 10 to 20%.", "The former's intensities of over 10 km/mol changed by a median of under 1% (at most 87%).", "The former's intensities of over 10 km/mol changed by a median 3% (at most 25%).", "Wavenumbers are unscaled, and are for this one structure at rest, with its periodic images moving in phase. Overtones, Fermi resonances, line widths, temperature, other conformers and sites, and coupling to groups that are held are all left out."], "before_the_step": {"moving_atoms": "SiN₃H₄", "modes_given": "8 of 24", "bands": [{"assignment": "antisymmetric N–H stretch of weakly hydrogen-bonded NH₂ on Si", "at": "N134", "modes": 1, "harmonic_per_cm": {"r²SCAN+rVV10": 3601, "rev-vdW-DF2": 3492, "PBEsol": 3509}, "with_anharmonicity_per_cm": 3442, "harmonic_with_D_per_cm": 2654, "bond_Å": {"r²SCAN+rVV10": 1.011, "rev-vdW-DF2": 1.021, "PBEsol": 1.023}, "force_constant_eV_per_Å2": 41.9, "hydrogen_bond": "2.24 Å from H to N"}, {"assignment": "symmetric N–H stretch of weakly hydrogen-bonded NH₂ on Si", "at": "N134", "modes": 1, "harmonic_per_cm": {"r²SCAN+rVV10": 3499, "rev-vdW-DF2": 3392, "PBEsol": 3367}, "with_anharmonicity_per_cm": 3340, "harmonic_with_D_per_cm": 2529, "normal_intensity_km_per_mol": {"r²SCAN+rVV10": 0.0, "rev-vdW-DF2": 0.1, "PBEsol": 2.7}, "bond_Å": {"r²SCAN+rVV10": 1.011, "rev-vdW-DF2": 1.021, "PBEsol": 1.023}, "force_constant_eV_per_Å2": 41.9, "hydrogen_bond": "2.24 Å from H to N"}, {"assignment": "N–H stretch of weakly hydrogen-bonded NH on two Si", "at": "N101 N104", "modes": 2, "harmonic_per_cm": {"r²SCAN+rVV10": 3394, "rev-vdW-DF2": 3260, "PBEsol": 3162}, "with_anharmonicity_per_cm": 3222, "harmonic_with_D_per_cm": 2479, "bond_Å": {"r²SCAN+rVV10": 1.021, "rev-vdW-DF2": 1.032, "PBEsol": 1.04}, "force_constant_eV_per_Å2": 38.1, "hydrogen_bond": "2.24 Å from H to N"}, {"assignment": "scissor of NH₂ on Si", "at": "N134", "modes": 1, "harmonic_per_cm": {"r²SCAN+rVV10": 1528, "rev-vdW-DF2": 1479, "PBEsol": 1442}, "harmonic_with_D_per_cm": 1146}, {"assignment": "bend of NH on two Si", "at": "N101 N104", "modes": 2, "harmonic_per_cm": {"r²SCAN+rVV10": 1210, "rev-vdW-DF2": 1185, "PBEsol": 1183}, "range_per_cm": [1206, 1220], "by_field_per_cm": {"normal": 1220, "in_plane": 1210}, "normal_intensity_km_per_mol": {"r²SCAN+rVV10": 20, "rev-vdW-DF2": 18, "PBEsol": 17}, "in_plane_intensity_km_per_mol": {"PBEsol": 400}}, {"assignment": "Si–N stretch of NH₂ on Si", "at": "N134", "share_percent": 79, "mixed_with": "motion of the slab's own bonds (16%)", "modes": 1, "harmonic_per_cm": {"r²SCAN+rVV10": 839, "rev-vdW-DF2": 815, "PBEsol": 821}, "harmonic_with_D_per_cm": 798, "bond_Å": {"r²SCAN+rVV10": 1.728, "rev-vdW-DF2": 1.741, "PBEsol": 1.732}, "force_constant_eV_per_Å2": 20.2}], "strongest_left_out_for_their_coupling": ["symmetric Si–N stretch of NH on two Si", "antisymmetric Si–N stretch of NH on two Si", "bend of NH on two Si", "rock of NH₂ on Si", "wag of NH₂ on Si", "torsion of NH₂ on Si"], "positions_Å": "Si86 1.54 9.81 11.77; N101 4.56 10.05 11.69; N104 2.17 6.52 11.69; H125 4.14 9.42 12.37; H128 2.93 6.48 12.37; N134 2.10 8.97 13.17; H137 2.03 9.51 14.03; H140 1.79 8.02 13.31"}, "after_the_step": {"moving_atoms": "Si₂N₃H₅I", "modes_given": "14 of 33", "bands": [{"assignment": "N–H stretch of weakly hydrogen-bonded NH on two Si", "at": "N101", "modes": 1, "harmonic_per_cm": {"r²SCAN+rVV10": 3471, "rev-vdW-DF2": 3355, "PBEsol": 3321}, "with_anharmonicity_per_cm": 3309, "harmonic_with_D_per_cm": 2535, "bond_Å": {"r²SCAN+rVV10": 1.016, "rev-vdW-DF2": 1.027, "PBEsol": 1.031}, "force_constant_eV_per_Å2": 39.9, "hydrogen_bond": "2.48 Å from H to N"}, {"assignment": "N–H stretch of hydrogen-bonded NH on two Si", "at": "N104", "modes": 1, "harmonic_per_cm": {"r²SCAN+rVV10": 3314, "rev-vdW-DF2": 3176, "PBEsol": 3073}, "with_anharmonicity_per_cm": 3128, "harmonic_with_D_per_cm": 2421, "bond_Å": {"r²SCAN+rVV10": 1.025, "rev-vdW-DF2": 1.037, "PBEsol": 1.046}, "force_constant_eV_per_Å2": 36.5, "hydrogen_bond": "2.13 Å from H to N"}, {"assignment": "N–H stretch of hydrogen-bonded NH on two Si", "at": "N134", "modes": 1, "harmonic_per_cm": {"r²SCAN+rVV10": 3223, "rev-vdW-DF2": 3103, "PBEsol": 2975}, "with_anharmonicity_per_cm": 3017, "harmonic_with_D_per_cm": 2357, "bond_Å": {"r²SCAN+rVV10": 1.029, "rev-vdW-DF2": 1.04, "PBEsol": 1.05}, "force_constant_eV_per_Å2": 34.6, "hydrogen_bond": "1.89 Å from H to N"}, {"assignment": "antisymmetric Si–H stretch of SiH₂ on I and N", "at": "Si160", "modes": 1, "harmonic_per_cm": {"r²SCAN+rVV10": 2238, "rev-vdW-DF2": 2170, "PBEsol": 2165}, "with_anharmonicity_per_cm": 2161, "harmonic_with_D_per_cm": 1618, "normal_intensity_km_per_mol": {"r²SCAN+rVV10": 0.2, "rev-vdW-DF2": 0.6, "PBEsol": 3.2}, "in_plane_intensity_km_per_mol": {"PBEsol": 120}, "bond_Å": {"r²SCAN+rVV10": 1.479, "rev-vdW-DF2": 1.49, "PBEsol": 1.494}, "force_constant_eV_per_Å2": 17.0}, {"assignment": "symmetric Si–H stretch of SiH₂ on I and N", "at": "Si160", "modes": 1, "harmonic_per_cm": {"r²SCAN+rVV10": 2222, "rev-vdW-DF2": 2152, "PBEsol": 2153}, "with_anharmonicity_per_cm": 2144, "harmonic_with_D_per_cm": 1590, "normal_intensity_km_per_mol": {"r²SCAN+rVV10": 13, "rev-vdW-DF2": 11, "PBEsol": 8.6}, "in_plane_intensity_km_per_mol": {"PBEsol": 73}, "bond_Å": {"r²SCAN+rVV10": 1.48, "rev-vdW-DF2": 1.491, "PBEsol": 1.494}, "force_constant_eV_per_Å2": 16.9}, {"assignment": "bend of NH on two Si", "at": "N101 N104 N134", "modes": 3, "harmonic_per_cm": {"r²SCAN+rVV10": 1203, "rev-vdW-DF2": 1175, "PBEsol": 1170}, "range_per_cm": [1177, 1243], "by_field_per_cm": {"normal": 1233, "in_plane": 1196}}, {"assignment": "antisymmetric Si–N stretch of NH on two Si", "at": "N134", "modes": 1, "harmonic_per_cm": {"r²SCAN+rVV10": 992, "rev-vdW-DF2": 962, "PBEsol": 970}, "bond_Å": {"r²SCAN+rVV10": 1.699, "rev-vdW-DF2": 1.712, "PBEsol": 1.707}, "force_constant_eV_per_Å2": 22.9}, {"assignment": "scissor of SiH₂ on I and N", "at": "Si160", "modes": 1, "harmonic_per_cm": {"r²SCAN+rVV10": 937, "rev-vdW-DF2": 899, "PBEsol": 884}, "harmonic_with_D_per_cm": 671}, {"assignment": "bend of NH on two Si", "at": "N104 N134", "modes": 1, "harmonic_per_cm": {"r²SCAN+rVV10": 910, "rev-vdW-DF2": 918, "PBEsol": 959}, "normal_intensity_km_per_mol": {"r²SCAN+rVV10": 0.0, "rev-vdW-DF2": 2.8, "PBEsol": 14}}, {"assignment": "wag of SiH₂ on I and N", "at": "Si160", "share_percent": 67, "modes": 1, "harmonic_per_cm": {"r²SCAN+rVV10": 851, "rev-vdW-DF2": 818, "PBEsol": 816}}, {"assignment": "twist of SiH₂ on I and N", "at": "Si160", "share_percent": 23, "mixed_with": "bend of NH on two Si (16%)", "modes": 1, "harmonic_per_cm": {"r²SCAN+rVV10": 811, "rev-vdW-DF2": 791, "PBEsol": 792}}, {"assignment": "Si–I stretch of I on Si", "at": "I163", "share_percent": 71, "mixed_with": "skeletal bend at SiH₂ on I and N (23%)", "coupling_percent": 13, "modes": 1, "harmonic_per_cm": {"r²SCAN+rVV10": 341, "rev-vdW-DF2": 327, "PBEsol": 336}, "harmonic_with_D_per_cm": 328, "bond_Å": {"r²SCAN+rVV10": 2.495, "rev-vdW-DF2": 2.513, "PBEsol": 2.495}, "force_constant_eV_per_Å2": 7.2}], "strongest_left_out_for_their_coupling": ["symmetric Si–N stretch of NH on two Si", "antisymmetric Si–N stretch of NH on two Si", "bend of NH on two Si", "skeletal bend at NH on two Si", "rock of SiH₂ on I and N"]}, "difference_spectrum": {"about": "r²SCAN+rVV10's harmonic spectrum of the moving groups alone, after the step less before, for a field along the normal, with Gaussian lines 20 cm⁻¹ wide at half height. These are its largest peaks above 1060 cm⁻¹ that come from the bands given, each as the km/mol of one line of the same height. A band that only shifts makes a loss beside a gain, though one of the two can be too low or too weak to be listed. Gases aren't included. Nor are any groups that were held, whose intensities can change by as much or more, as an adsorbate screens or turns them.", "peaks": [{"per_cm": 3601, "mostly": "antisymmetric N–H stretch of weakly hydrogen-bonded NH₂ on Si"}, {"per_cm": 3471, "mostly": "N–H stretch of weakly hydrogen-bonded NH on two Si"}, {"per_cm": 3395, "mostly": "N–H stretch of weakly hydrogen-bonded NH on two Si"}, {"per_cm": 3314, "mostly": "N–H stretch of hydrogen-bonded NH on two Si"}, {"per_cm": 3223, "mostly": "N–H stretch of hydrogen-bonded NH on two Si"}, {"per_cm": 2222, "gain": 13, "mostly": "symmetric Si–H stretch of SiH₂ on I and N"}, {"per_cm": 1528, "mostly": "scissor of NH₂ on Si"}, {"per_cm": 1243, "mostly": "bend of NH on two Si"}, {"per_cm": 1221, "loss": 10, "mostly": "bend of NH on two Si"}, {"per_cm": 1205, "mostly": "bend of NH on two Si"}, {"per_cm": 1177, "mostly": "bend of NH on two Si"}], "held_groups": "By PBEsol's forces in fields of ±0.1 V/Å, and with each bond as a local mode, the held bonds' stretches' summed normal intensity goes from 214 to 207 km/mol for 23 N–H."}, "run_times": ["r²SCAN+rVV10 relaxation in VASP, after a rough warm-up in PBEsol, 2 runs (159 to 162 atoms): 571 to 837 s each on 32 vCPUs (AMD EPYC).", "r²SCAN+rVV10 force constants and dipole derivatives by finite differences in VASP, after a rough warm-up in PBEsol, 7 runs (159 to 162 atoms): 1,017 to 5,071 s each on 32 vCPUs (AMD EPYC).", "rev-vdW-DF2 relaxation in VASP, after a rough warm-up in PBEsol, 2 runs (159 to 162 atoms): 682 to 1,133 s each on 16 vCPUs (AMD EPYC, Intel Xeon).", "rev-vdW-DF2 force constants and dipole derivatives by finite differences in VASP, after a rough warm-up in PBEsol, 6 runs (159 to 162 atoms): 1,343 to 5,268 s each on 16 vCPUs (AMD EPYC, Intel Xeon).", "PBEsol relaxation in VASP, after a rough warm-up in PBEsol, 2 runs (159 to 162 atoms): 570 to 748 s each on 16 vCPUs (AMD EPYC, Intel Xeon).", "PBEsol force constants and dipole derivatives by finite differences in VASP, after a rough warm-up in PBEsol, 6 runs (159 to 162 atoms): 633 to 3,362 s each on 16 vCPUs (AMD EPYC, Intel Xeon).", "PBEsol Born charges by perturbation theory in VASP, after a rough warm-up in PBEsol, 2 runs (159 to 162 atoms): 3,591 to 4,001 s each on 16 vCPUs (AMD EPYC).", "PBEsol forces in two fields along the normal in VASP, after a rough warm-up in PBEsol, 2 runs (159 to 162 atoms): 367 to 452 s each on 16 vCPUs (AMD EPYC, Intel Xeon)."]}